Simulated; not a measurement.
{"formula": "Hf5Zr3N2", "space_group": "Ibam", "property": "plasma frequency and Fermi velocity", "method": {"name": "r²SCAN", "program": "The DFT code and BoltzTraP2 26.3.1", "known_error": "In our tests on 28 metals, its plasma frequencies missed the measured ones by 13% in the median and were mostly too high, most of all in the magnets Fe and FeSn, at 1.7 and 2.6 times the measured."}, "notes": ["BoltzTraP2 interpolated the bands from 14438 irreducible k-points. The sums over the Fermi surface are at 300 K, without spin–orbit coupling. The plasma frequency is Drude's, unscreened. All electrons are taken to have one mean free path λ, which isn't calculated. Correlations that make electrons heavier are left out.", "These are the figures of the magnetic order that is given, and can change much with that order."], "caution": "The crystal's structure or ground state is in some doubt; see the notes after the results.", "structure": {"cell": {"a": 8.967, "b": 12.902, "c": 6.417}, "sites": [["Hf", "4a", 0, 0, 0.25], ["Hf", "8g", 0, 0.2542, 0.25], ["Hf", "8j", 0.2467, 0.1241, 0], ["Zr", "4b", 0.5, 0, 0.25], ["Zr", "8j", 0.2466, 0.8762, 0], ["N", "8j", 0.0031, 0.6264, 0]], "relaxed_in": "r²SCAN", "starting_structure": "a calculated one from the Alexandria database"}, "values": {"plasma_frequency_eV": 2.86, "rms_fermi_velocity_1e5_m_per_s": 2.63, "resistivity_times_mean_free_path_1e-16_ohm_m2": 17.3, "lowest_plasma_frequency_eV": 2.45, "highest_plasma_frequency_eV": 3.11, "resistivity_times_mean_free_path_along_best_axis_1e-16_ohm_m2": 14.6, "resistivity_times_mean_free_path_along_worst_axis_1e-16_ohm_m2": 22.7, "spin_polarisation_of_current_percent": 5}, "ground_state": {"method": "r²SCAN", "program": "dft", "energy_above_hull_meV_per_atom": 117, "magnetic_order": "ferromagnetic", "kind_of_order_is_decided_in_this_method": false}, "notes_on_the_results": {"notes": ["The plasma frequency is 3.11 eV along c, 2.97 along a and 2.45 along b, with a root mean square of 2.86.", "The resistivity times λ is 14.6 × 10⁻¹⁶ Ω m² along c, 16.3 along a and 22.7 along b, with a harmonic mean of 17.3.", "The mean plasma frequency is 2.08 eV for the majority spin and 1.97 eV for the minority spin, which add in squares. In these sums the two spins have 0.43 and 0.41 states per eV and atom, with root-mean-square velocities of 2.67 and 2.59 × 10⁵ m/s. With one relaxation time, the current's spin polarisation is 5%, in favour of the majority spin.", "The remaining notes are on the crystal's structure and ground state.", "The magnetic order is undecided, since no order with opposed spins was tried. DFT often gives a metal weak moments that the real one lacks, so this one's may not be real."]}, "run_times": {"this_property": ["r²SCAN single point with band energies, 50 runs (20 atoms, 256 k-points, spin-polarised): from 69 s (bands at 102 k-points) to 7.8 min (bands at 555 k-points) on 16 vCPUs, summing to 2.9 h.", "BoltzTraP2, band interpolation and Boltzmann transport, 5 runs (20 atoms): from 5 s (27 bands, 48 irreducible k-points) to 21 s (27 bands, 1,794 irreducible k-points) on 4 vCPUs (AMD EPYC), summing to 44 s.", "BoltzTraP2, band interpolation and Boltzmann transport, 2 runs (20 atoms, 27 bands): 88 s (4,858 irreducible k-points) and 16 min (14,438 irreducible k-points) on 32 vCPUs.", "Together these used 56 vCPU-hours."]}}